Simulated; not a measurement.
{"formula": "CaB2C2", "space_group": "I4/mcm", "property": "vacancy", "of": {"defect": "Ca vacancy", "charge": 0}, "method": {"name": "r²SCAN supercell, relaxed in a fixed cell", "program": "dft", "known_error": "In 25 pure metals the vacancy's energy was 0.3 eV from the measured one on average and up to 1.1 eV off, and five vacancies other than O's in compounds with a gap were 0.2 to 1.1 eV too low; no alloy or metallic compound was checked, and of magnetic compounds only two oxides, whose O vacancies were 0.3 and 0.9 eV too high."}, "notes": ["It is in a supercell of 80 atoms that repeats every 10.6 Å.", "In the compound the chemical potential of Ca is at most its element's, and wherever it is lower, the vacancy costs less by as much.", "This functional tends to spread holes that may really be localised, with a distortion and a deep level, and no starting structure was made to localise a single one.", "Only the neutral defect was calculated, though in a crystal with a gap a charged one may cost less."], "caution": "Some of these results are doubtful; see the notes after them.", "structure": {"cell": {"a": 5.346, "c": 7.391}, "sites": [["Ca", "4a", 0, 0, 0.25], ["B", "8h", 0.1385, 0.6385, 0], ["C", "8h", 0.3404, 0.8404, 0]], "relaxed_in": "r²SCAN", "starting_structure": "a calculated one from the Materials Project"}, "values": {"formation_energy_with_its_atom_put_in_its_element_eV": 5.46, "the_same_with_no_atom_moved_eV": 5.88, "element_as": "fcc Ca (space group Fm-3m)", "change_of_net_moment_muB": null}, "ground_state": {"method": "r²SCAN", "program": "dft", "energy_above_hull_meV_per_atom": 0, "magnetic_order": "none"}, "notes_on_the_results": {"notes": ["Relaxing moves the nearest atoms: 8 C by 0.07 Å outwards; 8 B by 0.01 Å outwards.", "It has no moment. A state with 1.9 μB lies 0.03 eV lower in this cell. It was set aside, since it lies higher once each has its estimated correction for band filling. That estimate is rough for such a vacancy, so its moment is unsure. The crystal's gap in r²SCAN is 0.67 eV, and the vacancy leaves 2.0 holes in the valence band or near it. Electrons or holes crowd the band of so small a cell, and an estimate of that, 0.19 eV, has been taken off the energy. Even so, the vacancy's energy can lie 0.5 eV from a lone one's.", "A learned potential (PET-OMat) gave DFT its first guess, and found no other low minimum by pushing the atoms around this vacancy.", "The remaining notes are on the crystal's structure and ground state.", "At its size, the gap in r²SCAN is typically 20 to 40% too narrow, by our tests, and can be under half the real one."]}, "run_times": {"this_property": ["The learned potential PET-OMat, relaxations of a supercell with a vacancy (79 atoms, 1 defect position): 1.7 min on 16 vCPUs (AMD EPYC).", "r²SCAN relaxation in a fixed cell, 3 runs (16 k-points, 4 steps): from 14 s (80 atoms) to 22 s (79 atoms, spin-polarised) on 16 vCPUs (AMD EPYC), summing to 57 s.", "r²SCAN single point, 4 runs (79 atoms): from 12 s (16 k-points) to 26 s (75 k-points) on 16 vCPUs (AMD EPYC), summing to 76 s.", "r²SCAN single point, 2 runs (10 atoms): 6 s (128 k-points) and 9 s (600 k-points) on 4 vCPUs (AMD EPYC).", "Together these used 63 vCPU-minutes.", "Its runs, timed or not, include those on the perfect crystal, but not any shared ones behind its element's energy."]}}